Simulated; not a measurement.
{"formula": "NaAu(SO4)2", "space_group": "P2_1/c", "property": "Bader charges", "method": {"name": "r²SCAN, with Bader's analysis of the density", "program": "our DFT code", "known_error": "In our tests on over 100 crystals, our DFT code's and VASP's mean charges of an element differed by 0.01 e in the median, and by about 0.3 e at most, in perchlorates, where our DFT code's match a calculation with all the electrons."}, "notes": ["Sites are numbered by element in the order of the structure's list, and are given only where an element's atoms differ by 0.05 e or more.", "A Bader charge is not an oxidation state: in a salt it's usually smaller, and in an alloy it also counts how the atoms share the space.", "Our own script averages the atoms' charges, and gives any maximum of the density on a bond between two like atoms of a non-metal or metalloid to those atoms.", "The values leave out spin–orbit coupling.", "The remaining notes are on the crystal's structure and ground state.", "In our tests on compounds of Rh, Ir, Pd, Pt or Au with oxygen or a halogen, the gap in r²SCAN was typically 30 to 50% narrower than HSE06's, which may itself be too wide."], "values": {"mean_charges_e": {"Na": 0.92, "Au": 1.35, "S": 4.02, "O": -1.29}, "charges_of_unlike_sites_e": {"O1": -1.4, "O2": -1.2, "O3": -1.38, "O4": -1.19}, "mean_basin_volumes_Å3": {"Na": 9.1, "Au": 18.1, "S": 3.6, "O": 15.9}}, "structure": {"cell": {"a": 4.715, "b": 8.373, "c": 9.165, "beta": 114.73}, "sites": [["Na", "2a", 0, 0, 0], ["Au", "2c", 0, 0, 0.5], ["S", "4e", 0.3968, 0.2093, 0.3868], ["O", "4e", 0.2337, 0.1097, 0.2497], ["O", "4e", 0.2467, 0.7047, 0.0602], ["O", "4e", 0.3185, 0.1233, 0.8709], ["O", "4e", 0.365, 0.1404, 0.5352]], "relaxed_in": "r²SCAN", "starting_structure": "a measured one from the Crystallography Open Database"}, "ground_state": {"method": "r²SCAN", "program": "our DFT code", "energy_above_hull_meV_per_atom": 0, "magnetic_order": "none"}, "run_times": {"this_property": ["Our DFT code, r²SCAN single point with Bader charges (24 atoms, 128 k-points): 17 s on 16 vCPUs (AMD EPYC)."]}}